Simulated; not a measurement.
{"subject": "A step of wet etching: the Ti–O bond of Ti(OH)₃–OTi(OH)₃, attacked in water by H₂PO₄⁻, with 3 further water molecules", "context": "The cluster is a free molecule that stands for one site of TiO₂, with no lattice to hold it. A metal starts with at most four neighbours here, fewer than it has in many solids, and so may react far more easily than its film. Its levels include its uptake of water, which is taken to be fast, so they aren't like for like with a nonmetal's. It can take up only the case's own few waters, which it shares with any second metal, so it may still have too few. The etchant is met in hot phosphoric acid. Clusters and etchants are crossed systematically, so this needn't be a workable etch, and one step's rate isn't a film's etch rate.", "cluster_smiles": "[OH][Ti]([OH])([OH])[O:2][Ti:1]([OH])([OH])[OH]", "etchant_smiles": "[O-:3]P(O)(O)=O", "numbered_atoms": "1 is the centre, 2 leaves it, and 3 or an atom like it attacks. Protons on N, O, S and halogens are free to move, so the names are of the starting forms.", "total_charge": -1, "method": {"search": "A learned potential (OrbMol-v2), with a correction for the solvent that we fitted to DFT, searched at random for the complexes, intermediates and saddles, with protons passing directly or by way of the other molecules. It kept only paths on which the named etchant breaks the named bond, though a water may bind the centre too, and which leave the cluster's other bonds whole. So an attack by another of the molecules, on another bond or on a capping group may be faster. It also left out structures with a further bridge to a metal, which can be much lower. Most of that search ran on a quicker network that we taught to copy the potential, which then refined the lowest. A second search tried more of the waters on each metal, and other ways of sharing them and their protons, at the minima and saddles of the likelier paths, and a third did so again at those that then seemed to decide the barrier. DFT converged those that seemed clearly lower, and ωB97M-V chose among them. B3LYP-D4 binds each of a metal's ligands about 10 kJ/mol more weakly than ωB97M-V. That, and its liking for H₃O⁺, were then allowed for in choosing those forms, the paths and the side wells. All structures are closed shells, so no path by way of radicals, or of the solid's own electrons and holes, was searched.", "structures_and_vibrations": "B3LYP-D4 in PySCF, in a C-PCM continuum of water with SMD's radii (but at least 2 Å for metals), then converged the lowest candidates, followed each saddle downhill to both its ends by relaxations in short steps, and gave the vibrations, by differences of its forces. Its basis is def2-SVP on H to F, and def2-TZVP on heavier atoms without the main groups' f functions, with diffuse functions on N, chalcogens and halogens. Every structure, vibration and energy here is from DFT or beyond. ", "energies": "Final energies are single points by PySCF, in the def2-TZVPD basis with density fitting, in SMD's continuum of water at 25 °C, with SMD18's radii for Br and I and at least 2 Å for each metal. Elements past Kr have def2's scalar-relativistic core potentials, and there is no other relativity, no spin–orbit coupling and no counterpoise correction. The second continuum is C-PCM, with 1.2 times the van der Waals radii (1.32 Å for H, and at least 2.4 Å for metals) and no surface tensions. The values in a vacuum are on the same structures. There most ions with two or more negative charges don't bind their last electrons, which only the basis holds in. CCSD(T) is a composite estimate of its basis limit in a vacuum, with ωB97M-V's solvation energy added: Hartree–Fock in quadruple zeta, MP2's correlation extrapolated from triple and quadruple zeta (both by PySCF), and Psi4's DLPNO-CCSD(T) less its local MP2 in triple zeta, with its normal cut-offs, but for a tight one on pairs and looser ones on triples. The bases are jun-cc-pV(n+d)Z for H, B to F and Al to Cl, cc-pwCVnZ for the d block, and aug-cc-pwCVnZ less its highest diffuse shell for the heavier p block, with core potentials from Cu on. The d block's outer cores and the heavier p block's d shells are correlated, and other cores are frozen. On 14 small reactions of ours, the local approximation was 0.014 eV (0.6% of their mean size) from canonical CCSD(T) on average, and at most 0.04 eV (3%), and bound every complex a little too weakly.", "charges_and_bond_orders": "Charges, Wiberg's bond orders (both in intrinsic atomic orbitals) and frontier levels are ωB97M-V's in SMD. Atoms are numbered by their lines in that point's own structure, and angles are in degrees.", "free_energies": "A free energy adds to each method's energy the zero-point and thermal terms of a rigid rotor and harmonic oscillator, with Grimme's free-rotor entropy for soft modes, at 1 mol/L. Each state is the lowest arrangement that was found for it, with no symmetry number or entropy of conformers, so values are for one bond. Changes of conformer and of hydrogen bonds, the moves of protons away from an intermediate's centre or within the reactants' and products' complexes, and a metal's uptake of water are all taken to be fast.", "barriers_and_rates": "The barrier is the largest rise in free energy along the path, from the separate reactants, their complex, or any intermediate that is reached before that rise's top. B3LYP-D4, with estimated thermal terms, judges which minima off the path are so reached. But where such a minimum seemed deep enough to raise the barrier, and its way in lay within about 30 kJ/mol of that top, ωB97M-V at 25 °C settles it for all methods. Every method's barrier is along the path that is lowest by ωB97M-V, which needn't be its own lowest. Rates are Eyring's, with no tunnelling or recrossing. The continuum is that of pure water at 25 °C at every temperature, which is a rough stand-in for a hot or concentrated bath, and its own entropy is counted in the energy. Bringing molecules together costs a gas's entropy here, so a barrier from the separate reactants probably grows too fast with temperature, by roughly 15 kJ/mol in 100 K, and these rates give no reliable activation energy."}, "known_errors": "These calculations missed their check against measurements, in every method. On 31 measured rates of molecules in water, ωB97M-V's barriers are 13 kJ/mol (17%) off on average, which is over a hundredfold in rate. It orders 49 of 53 clearly different pairs of molecules' rates rightly, but its differences are about as far off as the measured ones are large. Against 19 etch rates of Si, Ge and their compounds, each taken as one site's barrier, it's 27 kJ/mol (30%) off, and orders only 16 of 21 clear pairs rightly, so it doesn't predict selectivities. Its 22 activation energies are 30 kJ/mol (51%) too low on average. No molecule tested an oxidation, fluoride's attack on Si, or any bond of Si or Ge but Si–O, and nothing tested HfO₂, ZrO₂, a low-k film or any III–V compound but AlN. For metals, ωB97M-V's barriers are 15 kJ/mol (29%) too low on average for eight exchanges on dissolved Al and Ga. Against nine etch rates of metals' oxides they are 44 (54%) too low, and order only 8 of 14 clear pairs rightly. In our own tests, three new searches in place of the one, with an earlier and less thorough way of following them up, moved 102 barriers by 4 kJ/mol (6%) on average, 13 of them by over 10, and by at most 26. Converging and vibrating the structures again in a triple-zeta basis on every atom moved 21 smaller cases' barriers by 1.2 kJ/mol (1.4%) on average, and by at most 4. The forces leave out the grid's response. Adding it, on a finer grid, moved 34 structures' free energies by 0.3 kJ/mol on average (0.4% of a typical barrier), and by at most 3.", "separate_reactants": {"about": "The zero of every level is the cluster alone at 1 mol/L, and the etchant together with its waters at 1 mol/L, each in the continuum. Its metal has taken up no more water there, so the other levels include any that it then binds.", "cluster": {"centre": "Ti6", "centre's_charge": 1.53, "centre's_neighbours": [{"atoms": "Ti6–O5", "group": "O(Ti), which leaves", "length_ang": 1.803, "bond_order": 0.99, "charge": -0.75, "hydrogen_bonds_accepted": 0}, {"atoms": "Ti6–O7", "group": "OH", "length_ang": 1.813, "bond_order": 0.99, "charge": -0.79, "hydrogen_bonds_accepted": 0, "angle_from_the_leaving_atom": 113}, {"atoms": "Ti6–O8", "group": "OH", "length_ang": 1.843, "bond_order": 0.87, "charge": -0.8, "hydrogen_bonds_accepted": 1, "angle_from_the_leaving_atom": 102}, {"atoms": "Ti6–O9", "group": "OH", "length_ang": 1.822, "bond_order": 0.96, "charge": -0.8, "hydrogen_bonds_accepted": 0, "angle_from_the_leaving_atom": 112}], "highest_filled_eV": -11.124, "lowest_empty_eV": 0.459}, "etchant_with_its_waters": {"molecules": "H₂PO₄⁻ + 3 H₂O", "highest_filled_eV": -10.132}}, "mechanism": "binding first: the metal takes a new group, beside its waters or in place of one, and the bond breaks afterwards", "lowest_path_found": [{"point": "the reactants' complex", "molecules": "Ti₂H₁₂O₁₀ + H₂PO₄⁻", "free_energy_at_25_C_kJ_per_mol": {"ωB97M-V": -12.1, "PBE0-D3(BJ)": -0.6, "r²SCAN-D4": -19.7, "LC-ωPBE-D3(BJ)": -7.5, "ωB97M-V in C-PCM": -22.6}, "energy_without_thermal_terms_by_ωB97M-V_kJ_per_mol": -94.2, "centre": "Ti6", "centre's_charge": 1.46, "centre's_neighbours": [{"atoms": "Ti6–O5", "group": "O(Ti), which leaves", "length_ang": 1.878, "bond_order": 0.79, "charge": -0.73, "hydrogen_bonds_accepted": 0}, {"atoms": "Ti6–O7", "group": "OH", "length_ang": 1.925, "bond_order": 0.68, "charge": -0.81, "hydrogen_bonds_accepted": 1, "angle_from_the_leaving_atom": 96}, {"atoms": "Ti6–O8", "group": "OH", "length_ang": 1.818, "bond_order": 1.04, "charge": -0.78, "hydrogen_bonds_accepted": 0, "angle_from_the_leaving_atom": 96}, {"atoms": "Ti6–O9", "group": "OH", "length_ang": 1.864, "bond_order": 0.9, "charge": -0.81, "hydrogen_bonds_accepted": 0, "angle_from_the_leaving_atom": 100}, {"atoms": "Ti6–O16", "group": "OH₂", "length_ang": 2.239, "bond_order": 0.25, "charge": -0.71, "hydrogen_bonds_accepted": 0, "angle_from_the_leaving_atom": 168}, {"atoms": "Ti6–O17", "group": "OH₂", "length_ang": 2.314, "bond_order": 0.21, "charge": -0.75, "hydrogen_bonds_accepted": 0, "angle_from_the_leaving_atom": 84}]}, {"point": "saddle 1", "what": "Between the two ends of its descents, Ti6–O14 forms.", "unstable_mode_per_cm": "84i", "that_mode_mostly_changes": ["Ti6–O14"], "free_energy_at_25_C_kJ_per_mol": {"ωB97M-V": 0.3, "PBE0-D3(BJ)": -8.3, "r²SCAN-D4": -12.8, "LC-ωPBE-D3(BJ)": -2.3, "ωB97M-V in C-PCM": -16.6}, "energy_without_thermal_terms_by_ωB97M-V_kJ_per_mol": -74.9, "centre": "Ti6", "centre's_charge": 1.49, "centre's_neighbours": [{"atoms": "Ti6–O5", "group": "O(Ti), which leaves", "length_ang": 1.827, "bond_order": 0.88, "charge": -0.77, "hydrogen_bonds_accepted": 0}, {"atoms": "Ti6–O7", "group": "OH", "length_ang": 1.808, "bond_order": 1.01, "charge": -0.81, "hydrogen_bonds_accepted": 0, "angle_from_the_leaving_atom": 113}, {"atoms": "Ti6–O8", "group": "OH", "length_ang": 1.843, "bond_order": 0.9, "charge": -0.84, "hydrogen_bonds_accepted": 0, "angle_from_the_leaving_atom": 112}, {"atoms": "Ti6–O9", "group": "OH", "length_ang": 1.826, "bond_order": 0.98, "charge": -0.79, "hydrogen_bonds_accepted": 0, "angle_from_the_leaving_atom": 107}, {"atoms": "Ti6–O14", "group": "O(P)", "length_ang": 2.845, "bond_order": 0.07, "charge": -1.03, "hydrogen_bonds_accepted": 2, "angle_from_the_leaving_atom": 80}]}, {"point": "intermediate 1", "what": "an intermediate with the bond whole, and a new group other than water on the metal", "molecules": "Ti₂H₁₂PO₁₃⁻ + H₂O", "free_energy_at_25_C_kJ_per_mol": {"ωB97M-V": -41.4, "PBE0-D3(BJ)": -31.9, "r²SCAN-D4": -48.5, "LC-ωPBE-D3(BJ)": -38.1, "ωB97M-V in C-PCM": -53.7}, "energy_without_thermal_terms_by_ωB97M-V_kJ_per_mol": -122.0, "centre": "Ti6", "centre's_charge": 1.46, "centre's_neighbours": [{"atoms": "Ti6–O5", "group": "O(Ti), which leaves", "length_ang": 1.852, "bond_order": 0.86, "charge": -0.73, "hydrogen_bonds_accepted": 0}, {"atoms": "Ti6–O7", "group": "OH₂", "length_ang": 2.192, "bond_order": 0.29, "charge": -0.73, "hydrogen_bonds_accepted": 0, "angle_from_the_leaving_atom": 166}, {"atoms": "Ti6–O8", "group": "OH₂", "length_ang": 2.257, "bond_order": 0.25, "charge": -0.74, "hydrogen_bonds_accepted": 0, "angle_from_the_leaving_atom": 85}, {"atoms": "Ti6–O9", "group": "OH", "length_ang": 1.859, "bond_order": 0.91, "charge": -0.81, "hydrogen_bonds_accepted": 0, "angle_from_the_leaving_atom": 99}, {"atoms": "Ti6–O10", "group": "O(P)", "length_ang": 1.947, "bond_order": 0.61, "charge": -0.95, "hydrogen_bonds_accepted": 0, "angle_from_the_leaving_atom": 94}, {"atoms": "Ti6–O15", "group": "OH", "length_ang": 1.851, "bond_order": 0.93, "charge": -0.8, "hydrogen_bonds_accepted": 0, "angle_from_the_leaving_atom": 100}]}, {"point": "saddle 2", "what": "Between the two ends of its descents, Ti6–O5 breaks.", "unstable_mode_per_cm": "84i", "that_mode_mostly_changes": ["O5–Ti6"], "free_energy_at_25_C_kJ_per_mol": {"ωB97M-V": 7.3, "PBE0-D3(BJ)": 19.6, "r²SCAN-D4": 4.4, "LC-ωPBE-D3(BJ)": 6.3, "ωB97M-V in C-PCM": 2.3}, "energy_without_thermal_terms_by_ωB97M-V_kJ_per_mol": -73.0, "centre": "Ti6", "centre's_charge": 1.5, "centre's_neighbours": [{"atoms": "Ti6–O5", "group": "O(Ti), which leaves", "length_ang": 2.785, "bond_order": 0.08, "charge": -0.7, "hydrogen_bonds_accepted": 1}, {"atoms": "Ti6–O7", "group": "OH", "length_ang": 1.798, "bond_order": 1.05, "charge": -0.78, "hydrogen_bonds_accepted": 0, "angle_from_the_leaving_atom": 81}, {"atoms": "Ti6–O8", "group": "OH", "length_ang": 1.828, "bond_order": 0.95, "charge": -0.81, "hydrogen_bonds_accepted": 0, "angle_from_the_leaving_atom": 69}, {"atoms": "Ti6–O9", "group": "OH", "length_ang": 1.82, "bond_order": 1.01, "charge": -0.77, "hydrogen_bonds_accepted": 0, "angle_from_the_leaving_atom": 173}, {"atoms": "Ti6–O10", "group": "O(P)", "length_ang": 1.866, "bond_order": 0.74, "charge": -0.92, "hydrogen_bonds_accepted": 0, "angle_from_the_leaving_atom": 78}]}, {"point": "the products' complex", "molecules": "TiH₆PO₈⁻ + TiH₆O₅ + H₂O", "free_energy_at_25_C_kJ_per_mol": {"ωB97M-V": -1.3, "PBE0-D3(BJ)": 2.6, "r²SCAN-D4": -11.2, "LC-ωPBE-D3(BJ)": -1.4, "ωB97M-V in C-PCM": -9.3}, "energy_without_thermal_terms_by_ωB97M-V_kJ_per_mol": -82.7, "centre": "Ti6", "centre's_charge": 1.51, "centre's_neighbours": [{"atoms": "Ti6–O5", "group": "OH(Ti), which leaves", "length_ang": 4.046, "bond_order": 0, "charge": -0.82, "hydrogen_bonds_accepted": 1}, {"atoms": "Ti6–O7", "group": "OH", "length_ang": 1.876, "bond_order": 0.8, "charge": -0.81, "hydrogen_bonds_accepted": 1}, {"atoms": "Ti6–O8", "group": "OH", "length_ang": 1.787, "bond_order": 1.14, "charge": -0.75, "hydrogen_bonds_accepted": 0}, {"atoms": "Ti6–O9", "group": "OH", "length_ang": 1.854, "bond_order": 0.9, "charge": -0.82, "hydrogen_bonds_accepted": 0}, {"atoms": "Ti6–O10", "group": "O(P)", "length_ang": 1.874, "bond_order": 0.74, "charge": -0.92, "hydrogen_bonds_accepted": 0}, {"atoms": "Ti6–O17", "group": "OH₂", "length_ang": 2.269, "bond_order": 0.23, "charge": -0.75, "hydrogen_bonds_accepted": 0}]}], "barrier": {"at_25_C_kJ_per_mol": {"ωB97M-V": 50.9, "PBE0-D3(BJ)": 63.4, "r²SCAN-D4": 57.2, "LC-ωPBE-D3(BJ)": 51.0, "ωB97M-V in C-PCM": 59.6}, "range_over_the_methods_kJ_per_mol": 12.5, "that_range_as_percent_of_ωB97M-V's_barrier": 25, "by_ωB97M-V_it_runs": "from intermediate 3, a side well that is reached more easily than that top, to saddle 2", "its_parts_by_ωB97M-V_kJ_per_mol": {"energy_in_a_vacuum": 110.9, "the_continuum": -64.1, "zero_point_energy": 2.6, "thermal_enthalpy": -2.0, "minus_T_times_entropy": 3.6}, "the_same_rise_by_the_structures'_B3LYP-D4_kJ_per_mol": 49.7}, "rates": [{"celsius": 25, "barrier_by_ωB97M-V_kJ_per_mol": 50.9, "log10_of_the_rate_per_second_with_1_mol_per_L_of_etchant": {"ωB97M-V": 3.9, "PBE0-D3(BJ)": 1.7, "r²SCAN-D4": 2.8, "LC-ωPBE-D3(BJ)": 3.9, "ωB97M-V in C-PCM": 2.4}}, {"celsius": 80, "barrier_by_ωB97M-V_kJ_per_mol": 51.4, "log10_of_the_rate_per_second_with_1_mol_per_L_of_etchant": {"ωB97M-V": 5.3, "PBE0-D3(BJ)": 3.4, "r²SCAN-D4": 4.3, "LC-ωPBE-D3(BJ)": 5.2, "ωB97M-V in C-PCM": 4.0}}, {"celsius": 160, "barrier_by_ωB97M-V_kJ_per_mol": 52.2, "log10_of_the_rate_per_second_with_1_mol_per_L_of_etchant": {"ωB97M-V": 6.7, "PBE0-D3(BJ)": 5.2, "r²SCAN-D4": 5.9, "LC-ωPBE-D3(BJ)": 6.6, "ωB97M-V in C-PCM": 5.6}}], "another_path": {"mechanism": "binding first: the metal takes a new group, beside its waters or in place of one, and the bond breaks afterwards", "points": ["the reactants' complex", "saddle 1", "intermediate 1", {"point": "saddle 3", "what": "Between the two ends of its descents, H24 moves from O12 to O16 and H28 moves from O16 to O5.", "unstable_mode_per_cm": "502i", "that_mode_mostly_changes": ["O5–H28", "O16–H28"], "free_energy_at_25_C_kJ_per_mol": {"ωB97M-V": 4.0, "PBE0-D3(BJ)": 9.6, "r²SCAN-D4": -12.3, "LC-ωPBE-D3(BJ)": 4.3, "ωB97M-V in C-PCM": -6.6}, "energy_without_thermal_terms_by_ωB97M-V_kJ_per_mol": -74.2, "centre": "Ti6", "centre's_charge": 1.48, "centre's_neighbours": [{"atoms": "Ti6–O5", "group": "O(Ti), which leaves", "length_ang": 2.035, "bond_order": 0.48, "charge": -0.8, "hydrogen_bonds_accepted": 1}, {"atoms": "Ti6–O7", "group": "OH", "length_ang": 1.873, "bond_order": 0.89, "charge": -0.82, "hydrogen_bonds_accepted": 0, "angle_from_the_leaving_atom": 166}, {"atoms": "Ti6–O8", "group": "OH", "length_ang": 1.918, "bond_order": 0.74, "charge": -0.81, "hydrogen_bonds_accepted": 1, "angle_from_the_leaving_atom": 84}, {"atoms": "Ti6–O9", "group": "OH", "length_ang": 1.846, "bond_order": 0.95, "charge": -0.79, "hydrogen_bonds_accepted": 0, "angle_from_the_leaving_atom": 96}, {"atoms": "Ti6–O10", "group": "O(P)", "length_ang": 1.999, "bond_order": 0.53, "charge": -0.97, "hydrogen_bonds_accepted": 0, "angle_from_the_leaving_atom": 87}, {"atoms": "Ti6–O17", "group": "OH₂", "length_ang": 2.259, "bond_order": 0.25, "charge": -0.75, "hydrogen_bonds_accepted": 0, "angle_from_the_leaving_atom": 83}], "other_changing_bonds": [{"atoms": "O5–H28", "length_ang": 1.313, "bond_order": 0.32}, {"atoms": "O12–H24", "length_ang": 1.438, "bond_order": 0.24}, {"atoms": "O16–H24", "length_ang": 1.06, "bond_order": 0.59}, {"atoms": "O16–H28", "length_ang": 1.127, "bond_order": 0.51}]}, {"point": "intermediate 2", "what": "an intermediate with the bond whole, and a new group other than water on the metal", "molecules": "Ti₂H₁₂PO₁₃⁻ + H₂O", "free_energy_at_25_C_kJ_per_mol": {"ωB97M-V": -27.8, "PBE0-D3(BJ)": -8.7, "r²SCAN-D4": -25.7, "LC-ωPBE-D3(BJ)": -26.9, "ωB97M-V in C-PCM": -43.3}, "energy_without_thermal_terms_by_ωB97M-V_kJ_per_mol": -115.7, "centre": "Ti6", "centre's_charge": 1.48, "centre's_neighbours": [{"atoms": "Ti6–O5", "group": "OH(Ti), which leaves", "length_ang": 2.074, "bond_order": 0.41, "charge": -0.82, "hydrogen_bonds_accepted": 0}, {"atoms": "Ti6–O7", "group": "OH", "length_ang": 1.895, "bond_order": 0.78, "charge": -0.8, "hydrogen_bonds_accepted": 1, "angle_from_the_leaving_atom": 94}, {"atoms": "Ti6–O8", "group": "OH₂", "length_ang": 2.237, "bond_order": 0.26, "charge": -0.72, "hydrogen_bonds_accepted": 0, "angle_from_the_leaving_atom": 80}, {"atoms": "Ti6–O9", "group": "OH", "length_ang": 1.829, "bond_order": 1.01, "charge": -0.77, "hydrogen_bonds_accepted": 0, "angle_from_the_leaving_atom": 163}, {"atoms": "Ti6–O10", "group": "O(P)", "length_ang": 2.045, "bond_order": 0.43, "charge": -0.98, "hydrogen_bonds_accepted": 0, "angle_from_the_leaving_atom": 77}, {"atoms": "Ti6–O15", "group": "OH", "length_ang": 1.849, "bond_order": 0.95, "charge": -0.79, "hydrogen_bonds_accepted": 0, "angle_from_the_leaving_atom": 89}]}, {"point": "saddle 4", "what": "Between the two ends of its descents, Ti6–O5 breaks.", "unstable_mode_per_cm": "92i", "that_mode_mostly_changes": ["O5–Ti6"], "free_energy_at_25_C_kJ_per_mol": {"ωB97M-V": 12.0, "PBE0-D3(BJ)": 12.7, "r²SCAN-D4": 6.5, "LC-ωPBE-D3(BJ)": 6.6, "ωB97M-V in C-PCM": 3.6}, "energy_without_thermal_terms_by_ωB97M-V_kJ_per_mol": -71.8, "centre": "Ti6", "centre's_charge": 1.51, "centre's_neighbours": [{"atoms": "Ti6–O5", "group": "OH(Ti), which leaves", "length_ang": 2.891, "bond_order": 0.06, "charge": -0.85, "hydrogen_bonds_accepted": 1}, {"atoms": "Ti6–O7", "group": "OH", "length_ang": 1.861, "bond_order": 0.82, "charge": -0.81, "hydrogen_bonds_accepted": 1, "angle_from_the_leaving_atom": 75}, {"atoms": "Ti6–O8", "group": "OH", "length_ang": 1.83, "bond_order": 0.95, "charge": -0.82, "hydrogen_bonds_accepted": 0, "angle_from_the_leaving_atom": 65}, {"atoms": "Ti6–O9", "group": "OH", "length_ang": 1.772, "bond_order": 1.17, "charge": -0.74, "hydrogen_bonds_accepted": 0, "angle_from_the_leaving_atom": 169}, {"atoms": "Ti6–O10", "group": "O(P)", "length_ang": 1.84, "bond_order": 0.8, "charge": -0.9, "hydrogen_bonds_accepted": 0, "angle_from_the_leaving_atom": 82}]}, "the products' complex"], "barrier_at_25_C_kJ_per_mol": {"ωB97M-V": 55.6, "PBE0-D3(BJ)": 56.5, "r²SCAN-D4": 59.3, "LC-ωPBE-D3(BJ)": 51.3, "ωB97M-V in C-PCM": 60.9}}, "other_minima": [{"point": "intermediate 3", "what": "an intermediate with the bond whole, and a new group other than water on the metal", "molecules": "Ti₂H₈PO₁₁⁻ + 3 H₂O", "free_energy_at_25_C_kJ_per_mol": {"ωB97M-V": -43.6, "PBE0-D3(BJ)": -43.8, "r²SCAN-D4": -52.8, "LC-ωPBE-D3(BJ)": -44.7, "ωB97M-V in C-PCM": -57.3}, "energy_without_thermal_terms_by_ωB97M-V_kJ_per_mol": -119.7, "centre": "Ti6", "centre's_charge": 1.45, "centre's_neighbours": [{"atoms": "Ti6–O5", "group": "O(Ti), which leaves", "length_ang": 1.842, "bond_order": 0.89, "charge": -0.73, "hydrogen_bonds_accepted": 0}, {"atoms": "Ti6–O7", "group": "OH₂", "length_ang": 2.251, "bond_order": 0.25, "charge": -0.74, "hydrogen_bonds_accepted": 0, "angle_from_the_leaving_atom": 177}, {"atoms": "Ti6–O8", "group": "OH", "length_ang": 1.848, "bond_order": 0.94, "charge": -0.79, "hydrogen_bonds_accepted": 0, "angle_from_the_leaving_atom": 96}, {"atoms": "Ti6–O9", "group": "OH", "length_ang": 1.851, "bond_order": 0.93, "charge": -0.8, "hydrogen_bonds_accepted": 0, "angle_from_the_leaving_atom": 99}, {"atoms": "Ti6–O10", "group": "O(P)", "length_ang": 2.151, "bond_order": 0.36, "charge": -1.0, "hydrogen_bonds_accepted": 1, "angle_from_the_leaving_atom": 97}, {"atoms": "Ti6–O13", "group": "O(P)", "length_ang": 2.052, "bond_order": 0.46, "charge": -0.96, "hydrogen_bonds_accepted": 1, "angle_from_the_leaving_atom": 95}]}], "ways_into_side_wells": [{"from": "intermediate 1", "to": "intermediate 3", "point": "saddle 5", "what": "Between the two ends of its descents, Ti6–O10 forms.", "unstable_mode_per_cm": "72i", "that_mode_mostly_changes": ["Ti6–O10"], "free_energy_at_25_C_kJ_per_mol": {"ωB97M-V": -28.7, "PBE0-D3(BJ)": -15.1, "r²SCAN-D4": -34.1, "LC-ωPBE-D3(BJ)": -23.9, "ωB97M-V in C-PCM": -44.5}, "energy_without_thermal_terms_by_ωB97M-V_kJ_per_mol": -111.2, "centre": "Ti6", "centre's_charge": 1.46, "centre's_neighbours": [{"atoms": "Ti6–O5", "group": "O(Ti), which leaves", "length_ang": 1.765, "bond_order": 1.18, "charge": -0.71, "hydrogen_bonds_accepted": 0}, {"atoms": "Ti6–O8", "group": "OH", "length_ang": 1.83, "bond_order": 0.97, "charge": -0.79, "hydrogen_bonds_accepted": 0, "angle_from_the_leaving_atom": 104}, {"atoms": "Ti6–O9", "group": "OH", "length_ang": 1.904, "bond_order": 0.73, "charge": -0.83, "hydrogen_bonds_accepted": 1, "angle_from_the_leaving_atom": 91}, {"atoms": "Ti6–O10", "group": "O(P)", "length_ang": 2.944, "bond_order": 0.06, "charge": -1.08, "hydrogen_bonds_accepted": 1, "angle_from_the_leaving_atom": 83}, {"atoms": "Ti6–O13", "group": "O(P)", "length_ang": 1.941, "bond_order": 0.62, "charge": -0.96, "hydrogen_bonds_accepted": 0, "angle_from_the_leaving_atom": 94}, {"atoms": "Ti6–O15", "group": "OH₂", "length_ang": 2.192, "bond_order": 0.28, "charge": -0.73, "hydrogen_bonds_accepted": 0, "angle_from_the_leaving_atom": 164}], "other_imaginary_modes_counted_as_real_per_cm": ["48i"]}], "net_reaction": {"about": "That bond's reaction with the neutral reagent, between separate molecules in the continuum with no explicit water, each at 1 mol/L but for water, which is pure. Against eight measured equilibria, ωB97M-V's net reactions are 28 kJ/mol (109%) too favourable for the four in which HF replaces a borate's OH, and 6 (47%) off on average for the rest.", "smiles": "O=P(O)(O)O + [OH][Ti]([OH])([OH])[O][Ti]([OH])([OH])[OH] >> O=P(O)(O)[O][Ti]([OH])([OH])[OH] + [OH][Ti]([OH])([OH])[OH]", "free_energy_at_25_C_kJ_per_mol": {"ωB97M-V": -0.7, "PBE0-D3(BJ)": 0.1, "r²SCAN-D4": 2.4, "LC-ωPBE-D3(BJ)": -2.8, "CCSD(T)": 10.0, "ωB97M-V in C-PCM": 4.9}, "energy_without_thermal_terms_by_ωB97M-V_kJ_per_mol": 4.1}, "other_saddles_or_held_points": {"about": "These are the structures' own B3LYP-D4 energies, with no thermal terms, above the reactants' complex. None is on the paths above.", "list": [{"between": ["intermediate 2", "an intermediate with the bond whole, and a new group other than water on the metal"], "is_a_saddle": true, "energy_kJ_per_mol": 25.0, "changing_bonds_ang": ["Ti–O 2.83"]}, {"between": ["intermediate 3", "an intermediate with the bond whole, and a new group other than water on the metal"], "is_a_saddle": true, "energy_kJ_per_mol": 33.0, "changing_bonds_ang": ["O–H 1.19", "O–H 1.51", "O–H 1.04", "O–H 1.23"]}]}, "starts_in_the_search": 9454, "series": ["M(OH)₃–OM(OH)₃, in which what changes is the element M", "Ti(OH)₃–OTi(OH)₃ with each etchant"], "structures_ang": {"the separate cluster": ["O -1.790 0.089 1.139", "Ti -1.067 1.429 0.166", "O -0.587 2.858 1.194", "O -2.197 2.038 -1.131", "O 0.405 0.627 -0.563", "Ti 1.207 -0.985 -0.468", "O 2.856 -0.917 0.282", "O 0.030 -1.947 0.574", "O 1.415 -1.752 -2.107", "H -1.312 -0.775 1.121", "H -0.229 2.789 2.094", "H -2.827 1.477 -1.610", "H 3.134 -0.312 0.989", "H 0.258 -2.747 1.076", "H 0.703 -1.872 -2.757"], "the reactants' complex": ["O 0.292 -2.222 1.934", "Ti -1.090 -1.016 1.532", "O -2.508 -1.921 2.310", "O -0.311 0.430 2.494", "O -0.884 -1.122 -0.235", "Ti 0.415 -0.783 -1.548", "O 1.544 0.326 -0.452", "O -0.459 0.595 -2.349", "O 0.042 -2.176 -2.730", "O -0.452 2.943 1.773", "P -0.399 3.233 0.200", "O -0.580 4.703 0.004", "O 1.076 2.847 -0.267", "O -1.390 2.304 -0.491", "O -2.594 0.547 1.038", "O 2.242 -0.664 -2.837", "O 1.651 -2.378 -0.415", "H 0.627 -2.373 2.831", "H -3.425 -1.716 2.068", "H 0.561 0.272 2.887", "H 1.268 1.846 -0.325", "H -0.816 1.291 -1.728", "H 0.670 -2.860 -3.003", "H 2.403 0.013 -0.138", "H 2.122 -0.848 -3.783", "H -0.403 1.967 2.031", "H -2.177 1.252 0.449", "H 1.526 -3.270 -0.774", "H 2.733 0.171 -2.781", "H -2.960 1.018 1.802", "H 1.277 -2.412 0.505"], "saddle 1": ["O 2.385 -1.471 0.187", "Ti 1.142 -1.550 1.493", "O 1.674 -2.876 2.650", "O 1.007 0.069 2.326", "O -0.493 -1.916 0.818", "Ti -1.470 -2.025 -0.723", "O -0.559 -1.435 -2.168", "O -3.175 -1.355 -0.518", "O -1.718 -3.801 -1.070", "O -0.138 2.913 -0.367", "P -0.891 1.780 -1.179", "O -2.087 2.597 -1.869", "O 0.015 1.185 -2.235", "O -1.545 0.781 -0.261", "O 2.059 2.102 0.758", "O -1.445 1.141 2.388", "O 2.542 0.606 -1.528", "H 2.465 -0.745 -0.489", "H 1.251 -3.041 3.508", "H 0.097 0.470 2.450", "H -0.315 -0.476 -2.285", "H -3.084 -0.385 -0.428", "H -1.974 -4.447 -0.392", "H -1.799 3.226 -2.552", "H -1.564 1.026 1.407", "H 0.722 2.614 0.092", "H 2.444 1.627 -0.011", "H 1.639 0.824 -1.882", "H -2.095 0.547 2.793", "H 1.756 1.381 1.362", "H 3.155 0.634 -2.277"], "intermediate 1": ["O -0.145 -0.939 3.051", "Ti -0.458 0.892 2.625", "O -1.700 1.865 3.598", "O 1.023 1.545 3.513", "O -0.070 1.387 0.945", "Ti 0.871 1.058 -0.616", "O 1.514 0.469 -2.627", "O -1.169 0.832 -1.557", "O 0.810 2.762 -1.355", "O 0.771 -0.878 -0.441", "P -0.250 -2.053 -0.334", "O -0.021 -2.700 1.108", "O -1.667 -1.474 -0.398", "O 0.041 -3.127 -1.351", "O 2.602 1.146 0.033", "O 0.924 -1.944 -3.588", "O -2.301 -0.004 1.693", "H 0.626 -1.106 3.616", "H -1.133 0.749 -2.522", "H -2.627 1.919 3.319", "H 1.401 1.113 -3.342", "H 0.185 -1.913 -4.214", "H 0.427 2.998 -2.212", "H -0.093 -2.033 1.862", "H -2.824 -0.547 2.302", "H 1.910 1.539 3.121", "H 3.130 1.944 -0.122", "H 0.574 -2.437 -2.794", "H -1.522 -0.041 -1.218", "H 1.266 -0.428 -2.999", "H -2.095 -0.593 0.904"], "saddle 2": ["O -0.157 -1.675 2.167", "Ti 1.265 -1.544 0.520", "O 1.536 -3.395 0.557", "O 2.762 -0.916 -0.495", "O 0.055 -1.273 -0.619", "Ti -0.126 1.150 -1.979", "O 1.636 1.172 -1.622", "O -0.701 -0.227 -3.035", "O -0.346 2.625 -3.023", "O -1.225 1.455 -0.502", "P -2.154 0.786 0.587", "O -2.433 -0.686 0.018", "O -1.361 0.673 1.880", "O -3.466 1.506 0.671", "O 1.267 0.556 1.390", "O -3.944 3.159 -1.466", "O 2.771 -1.671 2.452", "H -0.725 -0.852 2.200", "H 0.958 -3.973 0.036", "H 3.617 -0.818 -0.049", "H 2.169 0.394 -1.268", "H -0.553 -1.071 -2.564", "H -1.220 2.904 -3.343", "H -1.561 -1.105 -0.242", "H 0.245 -1.774 3.045", "H 0.325 0.788 1.610", "H 1.528 1.180 0.692", "H -3.783 2.560 -0.695", "H -3.079 3.217 -1.900", "H 3.216 -0.830 2.643", "H 3.487 -2.316 2.336"], "the products' complex": ["O 0.369 -2.631 1.820", "Ti 1.192 -2.394 -0.198", "O 1.705 -4.146 -0.201", "O 1.735 -1.847 -1.842", "O -0.654 -2.136 -0.592", "Ti 0.286 1.773 -1.045", "O 0.642 0.573 -2.441", "O -1.380 2.233 -1.500", "O 1.108 3.433 -1.128", "O -0.104 1.144 0.677", "P -1.184 0.523 1.651", "O -2.093 -0.406 0.721", "O -0.464 -0.329 2.676", "O -2.080 1.603 2.200", "O 2.282 -1.160 0.716", "O -3.246 2.989 0.232", "O 2.409 1.186 -0.499", "H -0.369 -3.258 1.868", "H 2.033 -4.606 0.588", "H -0.843 -1.979 -1.530", "H -0.095 0.376 -3.041", "H -2.133 2.530 -0.907", "H 0.549 4.202 -1.318", "H -1.559 -1.105 0.223", "H 0.019 -1.753 2.194", "H 2.194 -1.067 1.677", "H 1.421 -0.957 -2.154", "H -4.114 2.593 0.060", "H -2.876 2.483 1.010", "H 2.421 0.309 -0.015", "H 2.829 1.823 0.098"], "saddle 3": ["O 2.369 1.738 -2.217", "Ti 1.729 0.994 -0.650", "O 2.447 -0.679 -0.839", "O 2.420 1.310 1.080", "O -0.036 0.543 -0.626", "Ti -1.391 0.311 0.875", "O -2.272 0.071 2.509", "O -0.963 2.141 1.259", "O -2.884 0.602 -0.171", "O -1.383 -1.643 0.454", "P -0.393 -2.737 -0.009", "O -0.440 -2.888 -1.524", "O -0.906 -4.123 0.646", "O 0.982 -2.516 0.586", "O 0.939 3.127 -0.231", "O -0.758 -0.669 -2.611", "O 0.424 -0.305 2.070", "H 2.352 2.691 -2.392", "H 1.984 -1.418 -0.365", "H 2.377 2.223 1.405", "H -1.736 -0.089 3.300", "H -1.266 2.504 2.104", "H -3.297 -0.145 -0.632", "H -0.628 -1.651 -2.235", "H -1.763 -4.423 0.302", "H 0.548 3.544 -1.014", "H 0.165 2.904 0.373", "H -0.433 -0.046 -1.730", "H -0.105 -0.541 -3.320", "H 1.172 0.324 1.933", "H 0.744 -1.155 1.668"], "intermediate 2": ["O 1.947 -0.451 2.516", "Ti 1.811 -1.311 0.750", "O 3.032 -2.419 0.627", "O 3.062 0.425 0.124", "O 1.012 -1.074 -1.084", "Ti -0.061 0.628 -1.589", "O 1.442 1.778 -1.481", "O -1.748 -0.819 -1.343", "O -1.405 1.851 -1.804", "O -0.080 0.658 0.456", "P -1.015 0.751 1.675", "O -1.628 -0.695 1.898", "O -0.073 1.056 2.908", "O -2.128 1.743 1.607", "O 0.129 0.168 -3.370", "O 0.252 -2.321 1.323", "O -3.667 0.924 -0.479", "H 2.800 -0.044 2.727", "H 1.863 2.017 -2.320", "H 2.541 1.015 -0.496", "H 3.840 0.139 -0.381", "H 1.383 -1.607 -1.802", "H -1.531 -1.505 -0.692", "H -0.933 -1.430 1.712", "H 0.794 0.492 2.841", "H -2.329 1.738 -1.504", "H 0.787 -0.459 -3.706", "H 0.384 -3.076 1.915", "H -2.565 -0.374 -1.008", "H -3.284 1.258 0.371", "H -4.631 0.943 -0.390"], "saddle 4": ["O 0.824 -1.243 2.129", "Ti 0.026 -2.323 0.487", "O 0.461 -3.892 0.777", "O 3.479 -0.741 1.589", "O -0.653 -2.135 -1.292", "Ti -0.543 0.684 -1.929", "O 1.116 0.009 -2.433", "O -1.991 -0.212 -2.599", "O -0.689 2.335 -2.556", "O -0.605 0.839 -0.096", "P -1.347 1.319 1.228", "O -2.623 0.365 1.311", "O -0.412 1.034 2.382", "O -1.841 2.731 1.090", "O -1.088 4.323 -0.903", "O -1.692 -2.052 1.302", "O 1.855 -1.638 -0.432", "H 1.789 -1.051 2.104", "H 1.779 0.592 -2.836", "H 3.798 0.173 1.645", "H 4.205 -1.292 1.923", "H -0.203 -2.623 -1.997", "H -0.837 3.158 -1.984", "H -2.341 -0.613 1.343", "H 0.361 -0.354 2.282", "H -1.390 3.763 -0.132", "H -1.855 4.866 -1.144", "H -1.968 -2.621 2.036", "H -1.877 -1.132 -2.263", "H 2.561 -1.268 0.146", "H 1.702 -1.000 -1.177"], "intermediate 3": ["O -1.297 0.777 4.297", "Ti -1.022 -0.085 2.700", "O 0.497 -1.145 2.734", "O -2.437 -1.157 2.381", "O -0.763 1.075 1.360", "Ti -0.242 1.377 -0.380", "O 0.305 1.677 -2.544", "O -1.857 2.088 -0.929", "O 0.851 2.845 -0.105", "O 1.543 0.179 -0.328", "P 0.847 -1.117 -0.822", "O 0.853 -2.208 0.329", "O -0.601 -0.547 -0.995", "O 1.407 -1.765 -2.048", "O 2.712 0.303 2.128", "O -2.864 -1.787 -0.192", "O 0.507 -0.423 -4.213", "H -0.750 1.515 4.609", "H 1.364 -0.658 2.696", "H -2.657 -1.445 1.449", "H 0.326 0.920 -3.192", "H -1.967 2.349 -1.856", "H 1.817 2.765 -0.100", "H 0.670 -1.854 1.253", "H -0.352 -0.788 -4.477", "H 2.382 0.273 1.195", "H 3.556 -0.171 2.116", "H -2.033 -1.379 -0.546", "H -2.779 -2.734 -0.376", "H 1.149 2.141 -2.652", "H 0.835 -1.022 -3.492"], "saddle 5": ["O -0.523 0.278 4.060", "Ti -1.037 -0.129 2.320", "O -0.508 -1.949 2.211", "O -2.837 -0.283 2.733", "O -1.270 -0.053 0.437", "Ti -0.846 0.468 -1.196", "O 1.098 0.389 1.885", "O -2.459 0.623 -2.047", "O -0.326 2.178 -0.538", "O 1.840 -0.465 -0.431", "P 1.234 -1.709 -1.063", "O 0.860 -2.772 0.073", "O -0.128 -1.259 -1.715", "O 2.089 -2.424 -2.076", "O 0.248 1.060 -3.001", "O 1.962 -0.652 -4.154", "O -1.162 2.074 1.998", "H 0.233 0.807 4.353", "H -0.144 -2.357 3.012", "H -3.464 -0.546 2.041", "H 1.409 0.045 0.987", "H -3.294 0.523 -1.564", "H 0.025 2.890 -1.091", "H 0.347 -2.416 0.862", "H -0.822 2.278 1.081", "H 0.571 1.962 -3.142", "H 0.904 0.442 -3.437", "H 2.837 -0.255 -4.287", "H 2.096 -1.349 -3.458", "H 1.696 -0.001 2.539", "H -0.630 2.603 2.612"]}, "run_times": ["search by a learned potential (OrbMol-v2) plus a model of solvation (31 atoms): 642 s on 32 vCPUs (Intel Xeon).", "convergence of saddles, with the descents to their ends, by B3LYP-D4 in C-PCM water, in PySCF, 13 runs (31 atoms): 830 to 2,078 s each on 16 vCPUs (AMD EPYC, Intel Xeon).", "relaxation of the lowest candidates by B3LYP-D4 in C-PCM water, in PySCF, 13 runs (31 atoms): 434 to 1,353 s each on 16 vCPUs (AMD EPYC, Intel Xeon).", "search by a learned potential (OrbMol-v2) plus a model of solvation, 6 runs (14 to 31 atoms): 144 to 3,107 s each on 16 vCPUs (AMD EPYC).", "vibrations by B3LYP-D4 in C-PCM water, in PySCF, 13 runs (31 atoms): 1,149 to 2,069 s each on 32 vCPUs (AMD EPYC, Intel Xeon).", "def2-TZVPD single points in PySCF, in four functionals in SMD water, and in ωB97M-V also in C-PCM and a vacuum, 24 runs (31 atoms): 1,350 to 2,962 s each on 8 vCPUs (AMD EPYC, Intel Xeon).", "relaxation of the lowest candidates by B3LYP-D4 in C-PCM water, in PySCF, 2 runs (14 to 15 atoms): 258 to 377 s each on 8 vCPUs (Intel Xeon).", "vibrations by B3LYP-D4 in C-PCM water, in PySCF, 3 runs (14 to 16 atoms): 207 to 313 s each on 16 vCPUs (AMD EPYC, Intel Xeon).", "relaxation of the lowest candidates by B3LYP-D4 in C-PCM water, in PySCF, 3 runs (8 to 16 atoms): 66 to 199 s each on 4 vCPUs (AMD EPYC).", "search by a learned potential (OrbMol-v2) plus a model of solvation, 2 runs (8 to 9 atoms): 161 to 205 s each on 4 vCPUs (AMD EPYC, Intel Xeon).", "vibrations by B3LYP-D4 in C-PCM water, in PySCF, 2 runs (8 to 9 atoms): 79 to 149 s each on 4 vCPUs (AMD EPYC).", "def2-TZVPD single points in PySCF, in four functionals in SMD water, and in ωB97M-V also in C-PCM and a vacuum, 5 runs (8 to 16 atoms): 177 to 500 s each on 4 vCPUs (AMD EPYC)."]}